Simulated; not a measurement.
{"what": "Modifying a surface, as before an etch: added H, on bare GaN(10-10)", "coverage": "2 H atoms in the cell, which is 2.0 per nm², or 1/3 for each (1×1) cell of the unreconstructed face", "series": "The coverage changes, through 2, 4, 6, 8, 12 and 18 in the cell.", "method": "Plane-wave PAW DFT in our DFT code, with a smooth cutoff centred on 570 eV, a Γ-centred 2×2 mesh, a dipole correction, and Gaussian smearing of 0.02 eV, extrapolated to zero. Slabs and gases were relaxed in r²SCAN+rVV10. RPBE, rev-vdW-DF2 and HSE06 are single points on the r²SCAN+rVV10 structures and lattice, and of those only rev-vdW-DF2 has dispersion. The cell keeps the untreated lattice, so a modified layer can be strained. Energies have no zero-point, thermal or spin–orbit terms, and none is a barrier. Each slab's energy had a search for lower electronic states, spin-polarised ones included (a lighter one in HSE06). Each gas is the lowest of a few shapes, in each functional's own lowest spin, which needn't be the measured ground state.", "starting_surface": "Ga₄₈N₄₈, over 98.6 Å². The slab was cut from the bulk crystal, with 4 bilayers and a bare, relaxed back. The lowest 2 are held.", "search": "Basin hopping with short anneals, on the learned potentials PET-MAD-XS and PET-MAD-S (1.6), which have no spin, tried 7,687 structures, with the added atoms on the surface, in its bonds and beneath it. The lowest structures on like materials and with other added elements were also tried here, first on a learned potential. The surface's own atoms could move, but none was added or lost. A structure didn't count if a molecule had come off (but for a hydride that hydrogen bonds hold), if two like added atoms had bonded, if one lay among the held atoms, or if it stood over 6 Å above the starting top. DFT calculated 6 of them and relaxed 2, with PET-MAD-S choosing the optimiser's steps. The lowest in this cell needn't be the real surface's form, nor one that it can reach.", "known_errors": "This surface's values haven't been checked against measurements. On elemental metals, r²SCAN+rVV10 overbound 14 measured adatoms by a mean 12% of their bonds (0.41 eV), and RPBE erred by 5%. Against nine measured enthalpies of reactions among main-group gases, the bare electronic energies were off by a mean 2% (0.16 eV) in r²SCAN+rVV10, 8% in RPBE, 5% in rev-vdW-DF2 and 2% in HSE06. Against four of tungsten's fluorides, which also lack spin–orbit coupling, r²SCAN+rVV10 overbound by a mean 7% (0.9 eV). Removal energies haven't been checked against measurements, and aren't etch rates. They can jump by several eV between coverages, with how well the hole heals. Of about 1,600 whose remaining atoms another calculation also reached, a fifth were over 10% lower with the rest in its lowest known form. RPBE's removal energies can be far below the others'. In one test each on Si, TiN and HfO₂, relaxing the slabs in RPBE at its own volume raised them by 1, 5 and 19% (up to 0.65 eV), which closed under a fifth of that difference. A second search, twice as hard and from another seed, ended over 0.05 eV a cell above or below the first in 3 of 78 plain overlayers, and in 33 of 76 rebuilt layers. Those 33 differed by a median 3% of the mean reaction energy (0.04 eV), and four by over 10%. On the same structures and one k-point, VASP differed from our DFT code by a mean 0.7% in both 173 reaction energies (0.01 eV) and 100 removal energies (0.03 eV).", "lowest_structure_in_r²SCAN+rVV10": "The added atoms lie on the surface, and break none of its back bonds.", "reaction_energies_eV (negative is downhill)": [{"reaction": "1/2 H₂(g) → H(surface)", "mean_from_the_starting_surface": {"r²SCAN+rVV10": -0.96, "RPBE": -0.78, "rev-vdW-DF2": -0.86, "HSE06": -0.95}, "methods_on_its_sign": "they agree"}, {"reaction": "H(g) → H(surface)", "mean_from_the_starting_surface": {"r²SCAN+rVV10": -3.29, "RPBE": -3.06, "rev-vdW-DF2": -3.29, "HSE06": -3.21}, "methods_on_its_sign": "they agree"}], "the_modified_layer": {"about": "All in r²SCAN+rVV10, as means over each group. For the surface's own atoms, two numbers are the values before and after the modification. Bonds are judged by distance. A back bond joins two of the starting surface's atoms, other than H and terminal groups, and counts as broken once it's 25% longer or another atom has gone into it. ICOHP (more negative for a stronger covalent bond, and not a bond energy) and the bond order ICOBI come from our DFT code's own, still provisional projection, and compare only between bonds of the same elements. Bader's charges are left out where their basins are in doubt. Löwdin's depend on the projection, and show only trends.", "added_atoms": [{"atoms": "1 H, bonded to 1 N", "height_over_those_Å": 0.97, "Bader_charge_e": 0.36, "Löwdin_charge_e": 0.31, "H–N": {"length_Å": 1.02, "ICOHP_eV": -8.67, "ICOBI": 0.87}}, {"atoms": "1 H, bonded to 1 Ga", "height_over_those_Å": 1.5, "Bader_charge_e": -0.38, "Löwdin_charge_e": -0.11, "H–Ga": {"length_Å": 1.546, "ICOHP_eV": -6.2, "ICOBI": 0.88}}], "lowest_and_highest_added_atom_over_the_starting_top_Å": [0.94, 1.65], "mean_distance_to_the_nearest_like_added_atom_Å": {"H": 2.78}, "the_surface's_atoms": [{"atoms": "1 Ga, bonded to 1 H of the added atoms", "rise_Å": 0.4, "Bader_charge_e": [1.55, 1.51], "change_of_Löwdin_charge_e": -0.2, "back_bonds_an_atom": {"before": 3.0, "kept": 3.0}, "kept_back_bonds": {"to": "N", "length_Å": [1.867, 1.972], "ICOHP_eV": [-6.69, -5.07], "ICOBI": [0.85, 0.633]}}, {"atoms": "1 N, bonded to 1 H of the added atoms", "rise_Å": -0.03, "Bader_charge_e": [-1.59, -1.48], "change_of_Löwdin_charge_e": 0.03, "back_bonds_an_atom": {"before": 3.0, "kept": 3.0}, "kept_back_bonds": {"to": "Ga", "length_Å": [1.858, 1.949], "ICOHP_eV": [-7.05, -5.5], "ICOBI": [0.867, 0.643]}}], "broken_back_bonds_in_the_cell": 0}, "levels_eV": {"about": "The edges are the highest filled and lowest empty levels on the mesh, from the vacuum over the top face. The whole slab's are often states of its untreated back, so the upper half's take only levels with a third or more of their weight above about the starting slab's middle, and can jump by 1 eV or more as a level crosses that share. They are a thin slab's, which may be surface states, and aren't the bulk's ionisation energy or electron affinity.", "edges": {"r²SCAN+rVV10": {"before": {"whole_slab": [-5.87, -3.91], "upper_half": [-5.87, -3.91]}, "after": {"whole_slab": [-5.85, -3.8], "upper_half": [-5.85, -3.8]}}, "HSE06": {"before": {"whole_slab": [-6.27, -3.46], "upper_half": [-6.27, -3.46]}, "after": {"whole_slab": [-6.28, -3.38], "upper_half": [-6.28, -3.38]}}}, "rise_of_the_vacuum_level_over_the_held_atoms'_potential": {"r²SCAN+rVV10": -0.04, "RPBE": -0.03, "rev-vdW-DF2": -0.07, "HSE06": -0.01}}, "other_structures": {"others_that_r²SCAN+rVV10_relaxed_to_within_0.01_to_0.2_eV_a_cell": 0, "some_with_other_sites_or_bonds (which needn't be the next lowest)": [{"r²SCAN+rVV10_energy_above_this_one_eV_a_cell": 0.56, "added_atoms": "2 H bonded to 1 N. Broken bonds of the surface's own: 0."}]}, "structure": {"about": "Relaxed in r²SCAN+rVV10, in Cartesian Å, and without its 48 deepest atoms.", "cell": [[10.845, 0.0, 0.0], [-4.937, 9.095, 0.0], [0.0, 0.0, 29.0]], "added": ["H 0.37 2.65 12.78", "H -0.92 5.02 12.07"], "others": ["Ga 0.18 3.00 11.29", "N 2.02 6.26 11.14", "N 7.29 3.23 11.14", "N 4.49 1.72 11.13", "N 4.81 7.79 11.13", "N -0.76 4.73 11.10", "N 1.70 0.20 11.10", "Ga 5.34 0.15 10.88", "Ga 5.67 6.21 10.88", "Ga 8.16 1.66 10.88", "Ga 2.87 4.67 10.88", "Ga -2.39 7.74 10.84", "Ga 3.12 7.57 10.34", "Ga 5.59 3.02 10.34", "Ga 10.83 0.01 10.33", "Ga 2.79 1.53 10.33", "Ga 8.36 4.51 10.27", "Ga 0.36 6.06 10.27", "N 7.13 0.18 10.25", "N 4.66 4.73 10.25", "N -0.91 1.73 10.25", "N 1.84 3.22 10.25", "N 7.46 6.24 10.25", "N -0.59 7.75 10.25", "N 5.89 2.48 8.41", "N 3.41 7.03 8.41", "N -2.16 4.00 8.40", "N 0.61 5.50 8.40", "N 6.20 8.55 8.40", "N 3.09 0.97 8.40", "Ga -1.22 2.29 8.39", "Ga 1.53 3.78 8.39", "Ga 6.81 0.78 8.35", "Ga 4.33 5.32 8.35", "Ga -0.92 8.37 8.34", "Ga 7.12 6.85 8.34", "Ga 4.19 2.28 7.51", "Ga 4.51 8.34 7.51", "Ga 1.40 0.76 7.51", "Ga 6.98 3.78 7.51", "Ga 1.72 6.82 7.51", "Ga -1.07 5.31 7.49", "N 8.52 0.97 7.49", "N 3.24 3.99 7.49", "N 0.79 8.53 7.48", "N 6.05 5.50 7.48", "N -2.01 7.02 7.48", "N 0.47 2.47 7.47"]}, "beyond_DFT": {"method": "The RPA is exact exchange and the random-phase approximation's correlation on PBEsol's orbitals, in our DFT code, as single points without spin on the r²SCAN+rVV10 structures, and rSE adds renormalised single excitations. The slabs have one shifted k-point, or 2×2 where that needed a large correction, and 10 Å or more of vacuum, and the response a cutoff of 200 eV, with our DFT code's own corrections for the mesh and that cutoff. A 2×2 mesh moved three such energies by at most 2%, and six with large corrections by 1 to 22% (about 0.02 eV at most). 400 eV moved three on Si(100) by about 1%. These values haven't been checked against measurements.", "k_mesh": "1×1", "reaction": "1/2 H₂(g) → H(surface)", "mean_from_the_starting_surface_eV": {"RPA": -0.87, "RPA+rSE": -0.83}}, "run_times": ["r²SCAN+rVV10 relaxation of the starting surface in our DFT code, with other functionals' single points (96 atoms): 776 s on 16 vCPUs (AMD EPYC).", "r²SCAN+rVV10 relaxations of a gas in our DFT code, with other functionals' single points, 2 runs (1 to 2 atoms): 29 to 164 s each on 8 vCPUs (AMD EPYC).", "relaxations with the treatment undone, on the learned potential PET-MAD-S (1.6): 30 s on 16 vCPUs (Intel Xeon).", "HSE06 single points in our DFT code, from r²SCAN+rVV10's states, 2 runs (96 to 98 atoms): 29 to 32 s each on one H100.", "basin hopping on the learned potentials PET-MAD-XS and PET-MAD-S (1.6), 2 runs (98 atoms): 1,073 to 1,371 s each on 16 vCPUs (Intel Xeon).", "r²SCAN+rVV10 relaxations of a coverage's candidates in our DFT code, with other functionals' single points (98 atoms): 2,039 s on 16 vCPUs (Intel Xeon).", "relaxations with a learned potential, and not DFT, 2 runs (98 atoms): 1 s each on one shared H100.", "a look for atoms to remove, on the learned potential PET-MAD-S (1.6): 2 s on 16 vCPUs (Intel Xeon).", "the RPA on PBEsol's orbitals, in our DFT code, 3 runs (2 to 98 atoms): 11 to 41 s each on one H100."]}